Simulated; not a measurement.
{"formula": "La2Au3Ga", "space_group": "Pmm2", "property": "Bader charges", "method": {"name": "r²SCAN, with Bader's analysis of the density", "program": "our DFT code", "known_error": "In our tests on over 100 crystals, our DFT code's and VASP's mean charges of an element differed by 0.01 e in the median, and by about 0.3 e at most, in perchlorates, where our DFT code's match a calculation with all the electrons."}, "notes": ["Sites are numbered by element in the order of the structure's list, and are given only where an element's atoms differ by 0.05 e or more.", "A Bader charge is not an oxidation state: in a salt it's usually smaller, and in an alloy it also counts how the atoms share the space.", "Our own script averages the atoms' charges, and gives any maximum of the density on a bond between two like atoms of a non-metal or metalloid to those atoms.", "Electrons between the atoms, as in an electride, count as an atom's unless the density has a maximum there.", "The values leave out spin–orbit coupling."], "values": {"mean_charges_e": {"La": 1.62, "Au": -1.02, "Ga": -0.18}, "charges_of_unlike_sites_e": {"Au1": -0.92, "Au2": -1.13, "Au3": -1.01}, "mean_basin_volumes_Å3": {"La": 21.8, "Au": 26.5, "Ga": 20.3}}, "structure": {"cell": {"a": 3.787, "b": 4.626, "c": 8.193}, "sites": [["La", "1a", 0, 0, 0], ["La", "1b", 0, 0.5, 0.4881], ["Au", "1c", 0.5, 0, 0.3349], ["Au", "1c", 0.5, 0, 0.6763], ["Au", "1d", 0.5, 0.5, 0.141], ["Ga", "1d", 0.5, 0.5, 0.8199]], "relaxed_in": "r²SCAN", "starting_structure": "a calculated one from the Alexandria database"}, "ground_state": {"method": "r²SCAN", "program": "our DFT code", "energy_above_hull_meV_per_atom": 0, "magnetic_order": "none"}, "run_times": {"this_property": ["Our DFT code, r²SCAN single point with Bader charges (6 atoms, 594 k-points): 43 s on 4 vCPUs (AMD EPYC)."]}}